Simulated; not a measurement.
{"formula": "BaGa2Sn2", "space_group": "I4/mmm", "property": "orbital make-up of the electronic states", "method": {"name": "r²SCAN, with Löwdin's projections of the states", "program": "our DFT code", "known_error": "In our tests on 61 crystals, our DFT code and VASP agreed within 0.05 eV on a centre and 1 point on a share nine times in ten, but another choice of orbitals often changes a share by 10 to 60% of itself, and typically moves a centre by 0.1 eV, or by 0.3 for an early metal's d and 0.7 for a metal's p."}, "notes": ["Our DFT code projects the states on free atoms' orbitals, made orthogonal by Löwdin's method, and our own script averages over energy, so counts and shares are approximate.", "A shell's centre is the mean energy of the middle 80% of its filled states, over all its element's atoms, and its marks are the means around their 10% and 90% points. Its count includes its share of the bonds, so a formally empty shell has one too.", "Energies are from the Fermi level, and states are counted down to −17 eV. A shell may have gaps between its marks, so its centre is a mean and needn't be a level. Weight in a distant band can pull a mark far out, and the centre too.", "Densities of states are of both spins, and are converged to about 5%, except beside narrow peaks and in dips. Those at the Fermi level are averaged over about 0.1 eV, so beside a steep edge they take in its tail.", "The rest of the states lies in shells that aren't named, such as most elements' outer s, or in no orbital, as between the atoms. Most metals' empty p shells aren't projected on, so their neighbours' counts and shares take in part of that weight.", "The empty d shell of Ba is projected on for the shares, and not for the counts.", "The d shell of Ba is wide enough to take in part of the neighbours' states, so its weight at the Fermi level can be too high.", "These states are calculated without spin–orbit coupling, which would split Ba 5p and Sn 5p.", "The remaining notes are on the crystal's structure and ground state.", "r²SCAN puts grey tin, the reference for Sn, about 0.1 eV per atom too far below white tin, the metal (against the real difference in Mehl et al., arXiv:2010.07168). So a metal's formation energy can be about 0.1 eV too high for each Sn atom, as our fit to measured intermetallics also finds, with a wide scatter. That changes its energy above the hull only where elemental Sn is a competing phase."], "structure": {"cell": {"a": 5.07, "c": 10.483}, "sites": [["Ba", "2a", 0, 0, 0], ["Ga", "4e", 0, 0, 0.379], ["Sn", "4d", 0, 0.5, 0.25]], "relaxed_in": "r²SCAN", "starting_structure": "a calculated one from the Alexandria database"}, "values": {"filled_shells": {"Ba 5p": {"electrons_per_atom": 6.0, "centre_eV": -14.31, "lower_mark_eV": -14.4, "upper_mark_eV": -13.7}, "Ga 4s": {"electrons_per_atom": 1.2, "centre_eV": -6.76, "lower_mark_eV": -9.7, "upper_mark_eV": -2.9}, "Ga 4p": {"electrons_per_atom": 2.3, "centre_eV": -3.56, "lower_mark_eV": -8.5, "upper_mark_eV": -0.9}, "Sn 5s": {"electrons_per_atom": 1.5, "centre_eV": -7.09, "lower_mark_eV": -9.9, "upper_mark_eV": -2.1}, "Sn 5p": {"electrons_per_atom": 2.7, "centre_eV": -2.97, "lower_mark_eV": -7.9, "upper_mark_eV": -0.7}}, "states_at_the_fermi_level_per_eV_per_atom": 0.32, "mean_states_per_eV_per_atom_in_ranges_from_the_fermi_level": {"−1.5 to 0 eV": 0.37, "−0.3 to 0 eV": 0.31, "0 to 0.3 eV": 0.31, "0 to 1.5 eV": 0.46}, "shares_at_the_fermi_level_percent": {"Sn 5p": 42, "Ga 4p": 24, "Ba 5d": 15, "Sn 5s": 8, "Ga 4s": 6, "the rest": 5}, "states_at_the_fermi_level_per_eV_per_atom_of_its_element": {"Ba 5d": 0.24, "Ga 4s": 0.052, "Ga 4p": 0.19, "Sn 5s": 0.064, "Sn 5p": 0.34}}, "ground_state": {"method": "r²SCAN", "program": "our DFT code", "energy_above_hull_meV_per_atom": 35, "magnetic_order": "none"}, "notes_on_the_results": {"notes": ["Within 1.5 eV of the Fermi level the density of states, per eV and atom and averaged over about 0.1 eV, is highest (0.74) at the upper end of that range. Within 1.5 eV of the Fermi level it is lowest (0.30) at −0.25 eV."]}, "run_times": {"this_property": ["Our DFT code, r²SCAN single point with density of states, 2 runs (5 atoms, 8×8×8 k-mesh, 15×15×15 k-mesh for the density of states): 27 to 37 s each on 4 vCPUs (AMD EPYC).", "Of these, the runs added for the analysis of the shells (methods run: r²SCAN) used 2.5 vCPU-minutes.", "Of these, the runs added for the analysis of the Fermi level (methods run: r²SCAN) used 1.8 vCPU-minutes.", "A calculation may also rest on runs that weren't added for it."]}}